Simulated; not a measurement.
{"film": "amorphous InGaZnO₄", "defect": "one H in an oxygen vacancy", "method": "Plane-wave PAW DFT in VASP 6.6.1, with the potentials In_d, Ga_d_GW, Zn, O and H, at 450 eV, in a periodic amorphous cell of about 72 metal atoms, made self-consistent at the one k-point (¼, ¼, ¼). Each run begins with a rough one in PBEsol, which in a charged cell gives a BRMIX warning, as it starts from neutral atoms. Every run is a single point at a structure that r²SCAN relaxed in our DFT code, in a cell that a learned potential had quenched. A defect's structure is a minimum from a search about one site. It needn't be the lowest there, nor its charge the stable one. The cell has one defect for about 100 O, and a uniform background cancels any charge. Its O are matched to the perfect film's by the least movement, which also names any vacant site, and a distance from the defect is from the nearest of that site and its H. r²SCAN and LAK are meta-GGAs, and HSE06 is a screened hybrid. A shift is a core electron's binding energy, as XPS sees it, less its element's mean in the perfect cell. An initial-state shift has no hole, and is that of the depth of r²SCAN's 1s level, for the metals too. A shift with the hole comes from the cost in total energy of taking an electron from one atom's O 1s, In 3d, Ga 2p or Zn 2p shell and out of the cell, while the valence electrons relax, without spin, and the atoms and the other core electrons are held. That cost less the 1s level's depth is set against its mean over eight O, or two atoms of that metal, drawn at random from the perfect cell, and the difference is added to the initial-state shift. A defect's cell is aligned with the perfect one on the levels of the half of the atoms that lie furthest from the defect. The atoms described are any hydroxyl's O, the nearest metal to any H on metal and, where electrons are trapped, the nearby metal or pair of metals whose spheres gain most s electrons in r²SCAN. Beside an H, those must also match the metals that hold the electrons in our DFT code. If that leaves no O or no metal, the most changed one is added, which is that within 4 Å whose 1s level the defect moves most, up or down. In, Ga and Zn count as bonded to O within 2.65, 2.35 and 2.5 Å, and to H within 2.45, 2.2 and 2.25, and H to O within 1.3.", "film's_making": "The film is modelled by 8 cubic, periodic and stoichiometric cells of 168 atoms, with no surface and no hydrogen of their own. A learned potential cooled each from a melt, at 10 K/ps from 1,900 to 700 K, at no pressure. r²SCAN relaxed the cells to zero pressure, though a cube keeps a shear stress of about 1 GPa, and aged them: it put a vacancy (neutral, and +2) or a proton at each O, or a hydride beside each metal atom, relaxed, undid that and relaxed again, and kept any form that was over 0.04 eV lower with no O–O or metal–metal bond. A wider search can still find lower ones. A sputtered or ALD film isn't made so, and its structure may differ.", "known_errors": "An initial-state shift can have the wrong sign beside a defect: in our first 450 or so defects, r²SCAN's hole added 0.4 to 1.0 eV at a hydroxyl, and took 0.3 to 1.0 eV from a metal with trapped electrons, 0.2 ± 0.1 from a hydride's metal and 0.1 ± 0.2 from an O beside a vacancy. Beside a charged defect that was alone, with no free carriers, the shifts would be roughly 0.2 eV higher for each positive charge and lower for each negative one, which can be 100% of them, and that isn't added. The few drawn atoms leave the zero of the shifts with a hole unsure by about 0.04 eV, or 8% of a shift of 0.5 eV. In five defects' cells, a cutoff of 600 eV or four k-points moved r²SCAN's shifts by at most 0.01 eV, or 2% of their mean size. Between gases, such shifts were within about 5% of those of PySCF with all electrons, though each metal had only two or three gases. No larger cell was tried, and no second code has repeated a film.", "lab_check": "Against hydroxyls' measured O 1s shifts in eight crystalline hydroxides and oxyhydroxides, r²SCAN's were 14% (0.16 eV) off on average, mostly too small, which passes our bar of 25%. LAK's and HSE06's were 12% off. In amorphous InGaZnO₄, ZnGa₂O₄ and ZnAl₂O₄, seven separations of O 1s from a metal's line, less the same in that metal's own oxide, were 92% (0.23 eV) off in r²SCAN, which misses that bar, though the sources themselves scatter by 0.1 to 0.3 eV. The shifts of metal–metal bonds in GaSe and InSe had the right sign and were 33% too small, but are too few for a test. No shift at a vacancy or a hydride was checked.", "series": "XPS shifts: single H atoms in oxygen vacancies in amorphous InGaZnO₄", "cell": {"name": "cell 7, site 153", "atoms_with_no_defect": "In24 Ga24 Zn24 O96", "side_Å": 12.85, "film's_density_g/cm³": 5.84}, "charge": "−1", "hydrogen_is": "H on metal", "metals_about_the_vacant_site_in_the_perfect_film": "InGaZn", "atoms_within_4_Å_of_the_defect_or_described_below,_by_their_numbers_in_this_cell,_xyz_in_Å": "the vacant site: 0.50 -0.02 0.23; H 167: 0.00 0.00 0.00; Ga 34: -0.34 1.53 0.28; Zn 62: 0.29 -0.83 -1.66; O 112: 1.87 -1.64 -0.74; In 3: 0.30 -2.32 1.34; O 91: 1.16 2.53 -0.18; Zn 71: 2.47 1.68 1.01; O 100: 1.51 1.08 2.52; O 81: -1.62 2.08 -0.92; O 160: -1.31 1.98 1.76; O 74: -1.61 -1.15 2.21; O 138: -1.24 -0.05 -2.75; Ga 30: -2.37 -2.07 0.64; Zn 70: 3.37 -0.66 -1.24; O 86: -3.21 -0.68 -0.27; O 128: 1.67 0.58 -2.82; O 97: 2.20 -1.98 2.35; O 130: 3.84 0.79 0.02; O 148: -0.11 -2.61 -2.35; Ga 35: -2.80 0.85 -1.95; Zn 65: 1.80 2.44 -2.06; Zn 50: 2.70 -0.26 3.28; In 22: -2.43 0.68 3.02", "about_this_form": ["In r²SCAN this form's highest filled level lies over the conduction edge or within 0.3 eV of it, so in a larger cell the band may take its electrons.", "Its H is bonded as at charge +1, and metals nearby trap the two further electrons. Except in Ga-rich films with no In, such forms nearly always lie over their site's form at +1 in HSE06, even with the Fermi level at the conduction edge.", "The film doesn't go back once this defect is undone, so its changes include a lasting rearrangement."], "atoms": [{"line": "O 1s of atom 148", "is": "the most changed O within 4 Å", "neighbours_(and_how_many_O_each_metal_has)": "Zn at 1.94 Å (4 O), Zn at 2.00 Å (5 O), Zn at 2.03 Å (5 O), In at 2.29 Å (6 O)", "from_the_defect_Å": 3.51, "in_the_perfect_film": "Ga at 1.88 Å (5 O), Zn at 2.08 Å (4 O), In at 2.12 Å (5 O), Zn at 2.44 Å (5 O)", "moved_from_there_Å": 2.5, "initial-state_shift_in_r²SCAN_eV": -0.94, "of_which_the_change_from_the_perfect_film_eV": -0.77, "shift_with_the_hole_eV": {"r²SCAN": -1.25, "LAK": -1.32, "HSE06": -1.33}}, {"line": "Ga 2p of atom 34", "is": "the nearest metal to an H on metal", "neighbours": "O at 1.83, 1.84 and 1.86 Å; H at 1.59 Å; nearest metal Zn at 2.91 Å", "from_the_defect_Å": 1.59, "in_the_perfect_film": "O at 1.81, 1.82, 1.84 and 1.86 Å; nearest metal Zn at 2.74 Å", "moved_from_there_Å": 0.08, "initial-state_shift_in_r²SCAN_eV": 0.18, "of_which_the_change_from_the_perfect_film_eV": 0.39, "shift_with_the_hole_eV": {"r²SCAN": -0.03, "LAK": -0.04, "HSE06": -0.05}}, {"line": "In 3d of atom 3", "is": "a metal with a share of the trapped electrons", "neighbours": "O at 2.18, 2.24 and 2.40 Å; nearest metal Ga at 2.77 Å", "from_the_defect_Å": 2.56, "in_the_perfect_film": "O at 2.08, 2.10, 2.12, 2.17 and 2.21 Å; nearest metal Ga at 3.03 Å", "moved_from_there_Å": 0.86, "s_electrons_gained_in_r²SCAN": 0.25, "initial-state_shift_in_r²SCAN_eV": 0.43, "of_which_the_change_from_the_perfect_film_eV": 0.36, "shift_with_the_hole_eV": {"r²SCAN": -0.25, "LAK": -0.2, "HSE06": -0.32}}], "other_atoms_within_4_Å": {"columns": "the atom (and its neighbours), its distance from the defect in Å, its initial-state shift in r²SCAN, and the change in that from the perfect film, in eV", "rows": ["Zn 62 (4 O and 1 H, was 4 O) 1.88 0.26 0.24", "O 112 (InZn2) 2.33 -0.38 0.37", "O 91 (GaZn3) 2.67 0.38 0.21", "Zn 71 (4 O) 2.72 0.10 0.14", "O 100 (GaZn2) 2.74 0.06 0.05", "O 81 (In2Ga2) 2.79 -0.09 0.01", "O 160 (In2GaZn) 2.96 0.01 -0.24", "O 74 (In2Ga2) 2.97 0.19 -0.15", "O 138 (InGaZn2) 3.01 -0.08 -0.65", "Ga 30 (4 O, was 5 O) 3.22 0.24 0.33", "Zn 70 (4 O) 3.29 -0.05 0.43", "O 86 (InGa2Zn) 3.29 -0.28 -0.02", "O 128 (InGaZn2) 3.32 0.09 0.30", "O 97 (InGaZn2) 3.35 0.37 0.01", "O 130 (InGaZn2) 3.44 0.24 -0.02", "Ga 35 (6 O) 3.51 -0.16 -0.08", "Zn 65 (4 O) 3.60 0.37 0.16", "Zn 50 (4 O) 3.77 -0.24 -0.04", "In 22 (6 O) 3.94 0.29 -0.14"]}, "initial-state_shifts_in_r²SCAN_of_the_cell's_95_O": {"mean_change_from_the_perfect_film_of_the_12_within_4_Å_eV": -0.07, "greatest_eV": {"here": 0.89, "at_the_same_sites_in_the_perfect_film": 0.81}, "number_over_+0.8_eV": {"here": 2, "at_the_same_sites_in_the_perfect_film": 1}}, "rough_addition_to_the_shifts_beside_the_defect_if_it_were_alone,_with_no_background_or_free_carriers,_as_a_point_charge_in_the_film's_calculated_static_permittivity_eV": -0.2, "mean_seconds_for_one_hole_on_16_vCPUs,_with_the_last_two_starting_from_r²SCAN's_orbitals": {"the start in PBEsol": 260, "r²SCAN": 429, "LAK": 477, "HSE06": 2449}, "run_times": ["r²SCAN ground state, with core levels and field gradients, in VASP, 2 runs (168 atoms): 541 to 579 s each on 16 vCPUs (AMD EPYC, Intel Xeon).", "single points with a core hole in r²SCAN, then LAK, then HSE06, in VASP, 3 runs (168 atoms): 3,162 to 4,418 s each on 16 vCPUs (AMD EPYC, Intel Xeon).", "LAK ground state, with core levels and field gradients, in VASP (168 atoms): 850 s on 16 vCPUs (AMD EPYC).", "HSE06 ground state, with core levels and field gradients, in VASP (168 atoms): 3,389 s on 16 vCPUs (AMD EPYC)."]}